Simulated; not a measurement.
{"formula": "KIn5Br6", "space_group": "C2/m", "property": "effective masses", "method": {"name": "r²SCAN+rVV10 without spin–orbit coupling or phonons, as the bare bands' conductivity masses, averaged over each edge's carriers at 300 K", "program": "The DFT code and BoltzTraP2 26.3.1", "known_error": "In our tests against HSE06 with spin–orbit coupling, r²SCAN's mean masses were 8% off for the electrons of 12 semiconductors and 13% off for the holes of nine, which were mostly too light."}, "notes": ["A carrier's mass is the harmonic mean over directions.", "The distance to the next band is the least at one k-point, among the states within 0.1 eV of the edge.", "Spin–orbit coupling on its heavy atoms can change the masses markedly.", "Coordinates of k are in the reciprocal axes of the conventional cell.", "The remaining notes are on the crystal's structure and ground state.", "The gap of a halide in r²SCAN+rVV10 is typically 25 to 35% too narrow, by our tests."], "values": {"electron_mass_mₑ": 0.38, "electron_masses_by_direction_mₑ": {"at 12° from [10−1]": 0.36, "along b": 0.38, "at 12° from [101]": 0.4}, "electron_density_of_states_mass_mₑ": 0.71, "effective_density_of_conduction_states_at_300_K_per_cm3": 1.5e+19, "conduction_bottom_at": "zone-boundary point k = (0.5, 0.5, −0.5)", "distance_to_the_next_conduction_band_eV": 0.8, "hole_mass_mₑ": 0.54, "hole_masses_by_direction_mₑ": {"along [10−1]": 0.37, "along [101]": 0.54, "along b": 0.95}, "hole_density_of_states_mass_mₑ": 1.1, "effective_density_of_valence_states_at_300_K_per_cm3": 3e+19, "valence_top_at": "zone-boundary point k = (0, 1, 0)", "distance_to_the_next_valence_band_eV": 0.44}, "structure": {"cell": {"a": 8.04, "b": 13.86, "c": 8.029, "beta": 109.26}, "sites": [["K", "2a", 0, 0, 0], ["In", "2d", 0, 0.5, 0.5], ["In", "4g", 0, 0.3334, 0], ["In", "4h", 0, 0.1667, 0.5], ["Br", "4i", 0.2418, 0, 0.7455], ["Br", "8j", 0.2447, 0.1647, 0.244]], "relaxed_in": "r²SCAN+rVV10", "starting_structure": "a calculated one from the Alexandria database"}, "ground_state": {"method": "r²SCAN+rVV10", "program": "dft", "energy_above_hull_meV_per_atom": 65, "magnetic_order": "none"}, "run_times": {"this_property": ["r²SCAN+rVV10 single point with band energies, 6 runs (12 atoms, 3×3×3 k-mesh): from 10 s (bands at 39 k-points) to 27 s (bands at 261 k-points) on 16 vCPUs (Intel Xeon), summing to 2.1 min.", "BoltzTraP2, band interpolation and Boltzmann transport (12 atoms, 3 bands, 577 irreducible k-points): 29 s on 4 vCPUs (Intel Xeon).", "Together these used 35 vCPU-minutes."]}}